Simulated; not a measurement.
{"material": "Ru on 6H-SiC(000-1)", "family": "contacts to silicon carbide", "design": {"semiconductor": "6H-SiC", "face": "(000-1)", "contact": "Ru"}, "name": "Ru on 6H-SiC(000-1)", "semiconductor": "6H-SiC", "semiconductor_face": "(000-1)", "contact": "Ru", "contact_structure": "hcp", "contact_space_group": "P6_3/mmc", "spin": "none, so any magnetic order is left out", "terminating_element": null, "segregated_element": null, "method": "Periodic cells of alternating semiconductor and contact, each with two interfaces and its own orientation of the contact, which takes the strain. The learned potential PET-MAD chose each cell's endings and arrangement. Our DFT code then relaxed all but the semiconductor's middle in r²SCAN (PAW, 480 eV). A barrier joins r²SCAN's Fermi level to the bulk's HSE06 band edges through the electrostatic potential in that middle, with spin–orbit coupling in the valence edge. It is the named face's, and the interface energy is the mean of that face's and the opposite one's. The interface energy is against the bulk semiconductor and the strained contact, whose strain energy is the learned potential's, at the chemical potentials given, which are in the middle of any range that is left free, and against the pure element for any added atoms. That with no reservoir has each cell at the potentials that favour it least, of those that the two crystals allow. A relaxation has settled once its forces are under 0.12 eV/Å and the next step promises under 0.03 eV, or once they are under 0.35 eV/Å and two steps have gained under 0.03 eV.", "check_against_measurements": {"summary": "This method failed its comparison with measurements on such contacts. Against 8 published barriers of cleanly laid or reacted contacts on bare 6H-SiC, it was 0.39 eV off (root mean square), and 0.18 eV too high on average. Seven more, on oxygen-covered 3C-SiC, were 0.71 eV too low. Over all 15, the difference between two contacts was 0.51 eV off, which is worse than the 0.41 eV of predicting none, and had the right sign in only 12 of 23 pairs that differ by 0.2 eV or more. Most compounds, and interface energies, are unchecked. The calculated gaps are 0.11 to 0.14 eV under the measured ones in Hara's thesis (Kyoto University). So these values are this method's, and aren't known to be a real contact's.", "properties": {}}, "notes": ["on this polar face the barrier is rough, as the potential's slope in the semiconductor's middle is followed in a straight line to the face", "every interface is clean and at 0 K; the search lets the outer 3 to 4 Å of each crystal mix, which for a reactive metal can take up most or all of the contact, as that may be only 11 Å thick", "the search is short and can miss the lowest arrangement, and the barriers have no image lowering or band bending", "the k-mesh is shifted to leave out the zone's centre, so states at a band's very edge aren't sampled; a negative barrier means that the Fermi level lies in the band, and its size is rough", "VASP supplied the band edges' small steps from the k-mesh to the true extrema, and the spin–orbit shift", "the search could add or remove outer atoms, so the element that meets the contact needn't be the one that usually ends this face"], "caution": "Some of these results are doubtful; see the notes after them.", "electron_barrier_eV": 1.08, "hole_barrier_eV": 1.83, "hse06_band_gap_eV": 2.91, "interface_energy_J_per_m2": 1.3, "interface_energy_with_no_reservoir_J_per_m2": 1.73, "values_are": "means over the cells", "cells_without_a_result": 0, "barrier_standard_error_eV": 0.19, "barrier_standard_error_is": "from the 0.27 eV by which such a contact's cells usually scatter", "chemical_potentials_against_the_elements_eV": {"Si": -0.36, "C": -0.36, "Ru": 0.0}, "cells": [{"contact_face": "(0001)", "contact_strains_percent": [0.4, 0.4], "area_angstrom2": 57.4, "formula": "C56Ru62Si64", "electron_barrier_eV": 1.17, "hole_barrier_eV": 1.74, "interface_energy_J_per_m2": 1.28, "rough_electron_barrier_at_the_opposite_face_eV": 1.67, "k_mesh": [4, 4, 1], "largest_force_eV_per_angstrom": 0.115, "relaxation_settled": true, "thickest_mixed_layer_angstrom": 2.1, "contact_atoms": 62, "contact_atoms_over_3.6_angstrom_from_the_semiconductors": 36, "structure_from_the_learned_potential": {"lattice_angstrom": [[6.153, 5.329, 0.0], [-7.692, 2.664, 0.0], [-1.482, 2.557, 37.154]], "species": ["Ru", "Ru", "Ru", "Ru", "Ru", "Ru", "Ru", "Ru", "Ru", "Si", "Ru", "Ru", "Ru", "Ru", "Ru", "Ru", "Ru", "Ru", "Si", "Si", "Si", "Si", "Si", "Si", "Si", "C", "C", "C", "C", "C", "C", "C", "Si", "Si", "Si", "Si", "Si", "Si", "Si", "C", "C", "C", "C", "C", "C", "C", "Si", "Si", "Si", "Si", "Si", "Si", "Si", "C", "C", "C", "C", "C", "C", "C", "Si", "Si", "Si", "Si", "Si", "Si", "Si", "C", "C", "C", "C", "C", "C", "C", "Si", "Si", "Si", "Si", "Si", "Si", "Si", "C", "C", "C", "C", "C", "C", "C", "Si", "Si", "Si", "Si", "Si", "Si", "Si", "C", "C", "C", "C", "C", "C", "C", "Si", "Si", "Si", "Si", "Si", "Si", "Si", "C", "C", "C", "C", "C", "C", "C", "Si", "Si", "Si", "Si", "Si", "Si", "Si", "C", "C", "C", "C", "C", "C", "C", "Si", "Si", "Si", "Si", "Si", "Si", "Ru", "Ru", "Ru", "Ru", "Ru", "Ru", "Ru", "Ru", "Ru", "Si", "Ru", "Ru", "Ru", "Ru", "Ru", "Ru", "Ru", "Ru", "Ru", "Ru", "Ru", "Ru", "Ru", "Ru", "Ru", "Ru", "Ru", "Ru", "Ru", "Ru", "Ru", "Ru", "Ru", "Ru", "Ru", "Ru", "Ru", "Ru", "Ru", "Ru", "Ru", "Ru", "Ru", "Ru", "Ru", "Ru"], "cartesian_positions_angstrom": [[-0.004, 2.369, -14.876], [-5.114, 4.149, -14.875], [2.05, 4.164, -14.876], [4.117, 5.926, -14.843], [-2.563, 3.277, -14.842], [1.533, 6.809, -14.841], [-3.07, 5.934, -14.776], [-1.019, 7.7, -14.775], [-0.515, 5.043, -14.773], [1.544, 2.678, -12.931], [-3.073, 1.784, -12.787], [3.668, 4.527, -12.73], [-1.123, 3.582, -12.727], [-5.606, 2.572, -12.729], [-0.475, 0.976, -12.691], [-3.67, 4.44, -12.69], [1.084, 5.265, -12.687], [-1.537, 6.223, -12.615], [0.043, 7.114, -10.449], [-1.553, 4.405, -10.448], [4.59, 4.478, -10.448], [-4.582, 4.443, -10.411], [-0.018, 1.754, -10.411], [1.524, 4.472, -10.409], [-3.076, 1.779, -10.392], [-1.538, 6.22, -9.859], [-6.139, 3.564, -9.778], [-0.0, 3.541, -9.774], [3.064, 3.565, -9.775], [1.539, 6.228, -9.718], [-3.071, 3.552, -9.719], [-1.545, 0.889, -9.717], [-1.537, 6.219, -7.915], [-6.146, 3.555, -7.883], [3.074, 3.559, -7.882], [-0.002, 3.549, -7.881], [1.538, 6.22, -7.853], [-3.074, 3.555, -7.854], [-1.539, 0.888, -7.853], [-1.531, 7.987, -7.26], [-3.072, 5.341, -7.26], [-0.01, 5.328, -7.259], [1.539, 2.666, -7.252], [-4.616, 2.67, -7.234], [3.074, 5.328, -7.234], [-1.534, 2.665, -7.234], [-4.615, 2.668, -5.348], [-3.073, 5.335, -5.36], [-1.535, 2.666, -5.348], [-0.005, 5.33, -5.359], [0.004, -0.003, -5.36], [1.539, 2.666, -5.356], [3.077, 5.328, -5.348], [-6.155, 3.554, -4.718], [3.078, 3.551, -4.718], [-3.075, 3.557, -4.719], [-1.538, 6.218, -4.718], [-1.535, 0.886, -4.719], [0.002, 3.555, -4.718], [1.536, 6.217, -4.719], [-6.153, 3.553, -2.831], [3.077, 3.553, -2.831], [-3.077, 3.553, -2.831], [-1.538, 6.217, -2.831], [-1.538, 0.888, -2.831], [0.0, 3.553, -2.831], [1.538, 6.217, -2.831], [0.0, 1.776, -2.204], [1.538, 4.441, -2.204], [-4.615, 4.441, -2.204], [4.615, 4.441, -2.204], [-3.077, 1.776, -2.204], [-1.538, 4.441, -2.204], [0.0, 7.105, -2.204], [0.0, 1.776, -0.317], [1.538, 4.441, -0.317], [-4.615, 4.441, -0.317], [4.615, 4.441, -0.317], [-3.077, 1.776, -0.317], [-1.538, 4.441, -0.317], [0.0, 7.105, -0.317], [-4.615, 2.664, 0.307], [-3.077, 5.329, 0.307], [-1.538, 2.664, 0.307], [0.0, 5.329, 0.307], [0.0, 0.0, 0.307], [1.538, 2.664, 0.307], [3.077, 5.329, 0.307], [-4.615, 2.664, 2.2], [-3.077, 5.329, 2.2], [-1.538, 2.664, 2.2], [0.0, 5.329, 2.2], [0.0, 0.0, 2.2], [1.538, 2.664, 2.2], [3.077, 5.329, 2.2], [0.0, 1.776, 2.831], [1.538, 4.441, 2.831], [-4.615, 4.441, 2.831], [4.615, 4.441, 2.831], [-3.077, 1.776, 2.831], [-1.538, 4.441, 2.831], [0.0, 7.105, 2.831], [-0.003, 1.779, 4.716], [1.54, 4.438, 4.717], [-4.612, 4.438, 4.728], [4.617, 4.441, 4.712], [-3.08, 1.772, 4.712], [-1.537, 4.435, 4.719], [-0.004, 7.104, 4.714], [-6.161, 3.558, 5.355], [3.086, 3.556, 5.362], [-3.073, 3.537, 5.366], [-1.545, 6.214, 5.327], [-1.543, 0.889, 5.345], [0.005, 3.548, 5.352], [1.539, 6.216, 5.331], [-1.544, 0.888, 7.228], [1.495, 6.203, 7.215], [-1.516, 6.187, 7.21], [-6.176, 3.56, 7.243], [0.016, 3.588, 7.248], [3.106, 3.562, 7.254], [-3.077, 3.519, 7.264], [-0.007, 5.331, 7.83], [6.116, 5.312, 7.84], [-4.65, 2.651, 7.844], [-3.059, 5.294, 7.853], [1.565, 2.691, 7.874], [3.06, 5.362, 7.874], [-1.491, 2.644, 7.893], [-5.019, 2.488, 9.686], [-2.748, 5.012, 9.704], [-1.672, 7.624, 9.71], [1.799, 2.842, 9.731], [2.942, 5.582, 9.753], [-1.162, 2.56, 9.764], [-0.284, 5.699, 9.969], [-4.545, 4.32, 11.19], [-1.508, 0.797, 11.274], [0.5, 2.576, 11.619], [2.589, 4.259, 11.622], [-4.074, 1.63, 11.629], [-2.047, 3.56, 11.649], [-6.599, 2.614, 11.699], [-2.505, 6.204, 11.704], [0.098, 5.161, 12.113], [-3.551, 3.149, 13.744], [3.144, 5.799, 13.76], [-4.039, 5.811, 13.767], [1.6, 1.407, 13.768], [-1.012, 2.276, 13.768], [5.704, 4.982, 13.811], [0.59, 6.749, 13.843], [1.123, 3.981, 13.854], [-1.53, 4.943, 13.855], [-4.555, 4.338, 15.903], [0.552, 2.543, 15.926], [-6.611, 2.585, 15.929], [-2.01, 3.442, 15.923], [-1.491, 0.798, 15.91], [-2.516, 6.139, 15.932], [-4.027, 1.674, 15.921], [2.645, 4.34, 15.926], [0.061, 5.228, 15.926], [3.648, 3.154, 18.056], [1.085, 4.04, 18.046], [1.6, 1.384, 18.056], [-1.484, 4.937, 18.047], [-0.974, 2.268, 18.063], [5.696, 4.944, 18.062], [-3.534, 3.159, 18.054], [3.139, 5.822, 18.063], [0.576, 6.713, 18.047], [-4.556, 4.342, 20.196], [0.563, 2.556, 20.184], [-6.616, 2.566, 20.183], [-1.99, 3.447, 20.183], [-1.48, 0.79, 20.206], [-2.508, 6.13, 20.184], [-4.032, 1.675, 20.183], [2.627, 4.349, 20.183], [0.059, 5.229, 20.187]]}, "structure_relaxed_in_r2scan": {"lattice_angstrom": [[6.153, 5.329, 0.0], [-7.692, 2.664, 0.0], [-1.497, 2.563, 37.139]], "species": ["Ru", "Ru", "Ru", "Ru", "Ru", "Ru", "Ru", "Ru", "Ru", "Si", "Ru", "Ru", "Ru", "Ru", "Ru", "Ru", "Ru", "Ru", "Si", "Si", "Si", "Si", "Si", "Si", "Si", "C", "C", "C", "C", "C", "C", "C", "Si", "Si", "Si", "Si", "Si", "Si", "Si", "C", "C", "C", "C", "C", "C", "C", "Si", "Si", "Si", "Si", "Si", "Si", "Si", "C", "C", "C", "C", "C", "C", "C", "Si", "Si", "Si", "Si", "Si", "Si", "Si", "C", "C", "C", "C", "C", "C", "C", "Si", "Si", "Si", "Si", "Si", "Si", "Si", "C", "C", "C", "C", "C", "C", "C", "Si", "Si", "Si", "Si", "Si", "Si", "Si", "C", "C", "C", "C", "C", "C", "C", "Si", "Si", "Si", "Si", "Si", "Si", "Si", "C", "C", "C", "C", "C", "C", "C", "Si", "Si", "Si", "Si", "Si", "Si", "Si", "C", "C", "C", "C", "C", "C", "C", "Si", "Si", "Si", "Si", "Si", "Si", "Ru", "Ru", "Ru", "Ru", "Ru", "Ru", "Ru", "Ru", "Ru", "Si", "Ru", "Ru", "Ru", "Ru", "Ru", "Ru", "Ru", "Ru", "Ru", "Ru", "Ru", "Ru", "Ru", "Ru", "Ru", "Ru", "Ru", "Ru", "Ru", "Ru", "Ru", "Ru", "Ru", "Ru", "Ru", "Ru", "Ru", "Ru", "Ru", "Ru", "Ru", "Ru", "Ru", "Ru", "Ru", "Ru"], "cartesian_positions_angstrom": [[-0.006, 2.376, -14.913], [-5.11, 4.141, -14.909], [2.048, 4.166, -14.912], [4.126, 5.919, -14.858], [-2.568, 3.289, -14.857], [1.513, 6.801, -14.857], [-3.089, 5.915, -14.795], [-1.028, 7.716, -14.79], [-0.506, 5.035, -14.791], [1.571, 2.681, -12.96], [-3.064, 1.772, -12.795], [3.702, 4.536, -12.732], [-1.153, 3.586, -12.728], [-5.602, 2.552, -12.729], [-0.455, 1.026, -12.725], [-3.687, 4.435, -12.708], [1.113, 5.228, -12.706], [-1.526, 6.223, -12.658], [0.056, 7.116, -10.447], [-1.562, 4.396, -10.446], [4.582, 4.485, -10.443], [-4.573, 4.435, -10.399], [-0.031, 1.741, -10.404], [1.522, 4.485, -10.397], [-3.075, 1.776, -10.38], [-1.538, 6.22, -9.871], [-6.144, 3.568, -9.775], [0.003, 3.538, -9.779], [3.059, 3.557, -9.775], [1.543, 6.233, -9.702], [-3.068, 3.542, -9.705], [-1.554, 0.885, -9.701], [-1.538, 6.219, -7.914], [-6.147, 3.556, -7.88], [3.07, 3.559, -7.879], [-0.003, 3.546, -7.881], [1.538, 6.223, -7.843], [-3.074, 3.551, -7.843], [-1.543, 0.886, -7.842], [-1.531, 7.987, -7.256], [-3.074, 5.341, -7.258], [-0.011, 5.327, -7.258], [1.537, 2.666, -7.247], [-4.618, 2.672, -7.225], [3.072, 5.325, -7.224], [-1.533, 2.664, -7.226], [-4.617, 2.668, -5.343], [-3.074, 5.335, -5.357], [-1.535, 2.665, -5.343], [-0.007, 5.328, -5.357], [0.004, -0.005, -5.357], [1.538, 2.665, -5.353], [3.075, 5.326, -5.343], [-6.156, 3.554, -4.716], [3.077, 3.55, -4.716], [-3.075, 3.556, -4.717], [-1.538, 6.217, -4.717], [-1.536, 0.885, -4.717], [0.002, 3.554, -4.716], [1.534, 6.217, -4.717], [-6.153, 3.553, -2.831], [3.077, 3.553, -2.831], [-3.077, 3.553, -2.831], [-1.538, 6.217, -2.831], [-1.538, 0.888, -2.831], [0.0, 3.553, -2.831], [1.538, 6.217, -2.831], [0.0, 1.776, -2.204], [1.538, 4.441, -2.204], [-4.615, 4.441, -2.204], [4.615, 4.441, -2.204], [-3.077, 1.776, -2.204], [-1.538, 4.441, -2.204], [0.0, 7.105, -2.204], [0.0, 1.776, -0.317], [1.538, 4.441, -0.317], [-4.615, 4.441, -0.317], [4.615, 4.441, -0.317], [-3.077, 1.776, -0.317], [-1.538, 4.441, -0.317], [0.0, 7.105, -0.317], [-4.615, 2.664, 0.307], [-3.077, 5.329, 0.307], [-1.538, 2.664, 0.307], [0.0, 5.329, 0.307], [0.0, 0.0, 0.307], [1.538, 2.664, 0.307], [3.077, 5.329, 0.307], [-4.615, 2.664, 2.2], [-3.077, 5.329, 2.2], [-1.538, 2.664, 2.2], [0.0, 5.329, 2.2], [0.0, 0.0, 2.2], [1.538, 2.664, 2.2], [3.077, 5.329, 2.2], [0.0, 1.776, 2.831], [1.538, 4.441, 2.831], [-4.615, 4.441, 2.831], [4.615, 4.441, 2.831], [-3.077, 1.776, 2.831], [-1.538, 4.441, 2.831], [0.0, 7.105, 2.831], [-0.002, 1.777, 4.716], [1.542, 4.439, 4.719], [-4.61, 4.439, 4.733], [4.619, 4.44, 4.714], [-3.076, 1.771, 4.712], [-1.532, 4.435, 4.721], [-0.001, 7.102, 4.716], [-6.16, 3.555, 5.359], [3.088, 3.557, 5.366], [-3.068, 3.537, 5.366], [-1.543, 6.214, 5.329], [-1.54, 0.888, 5.345], [0.01, 3.543, 5.349], [1.545, 6.217, 5.33], [-1.538, 0.888, 7.228], [1.503, 6.203, 7.214], [-1.509, 6.18, 7.216], [-6.17, 3.554, 7.246], [0.022, 3.583, 7.244], [3.105, 3.56, 7.258], [-3.071, 3.52, 7.259], [0.006, 5.325, 7.807], [6.118, 5.308, 7.847], [-4.641, 2.652, 7.852], [-3.059, 5.292, 7.862], [1.572, 2.684, 7.883], [3.068, 5.366, 7.879], [-1.486, 2.642, 7.895], [-4.997, 2.478, 9.684], [-2.749, 5.008, 9.698], [-1.664, 7.623, 9.704], [1.789, 2.829, 9.735], [2.965, 5.597, 9.75], [-1.16, 2.563, 9.759], [-0.3, 5.691, 9.934], [-4.567, 4.324, 11.266], [-1.487, 0.79, 11.314], [0.513, 2.566, 11.628], [2.543, 4.278, 11.594], [-4.031, 1.686, 11.618], [-2.062, 3.554, 11.615], [-6.597, 2.595, 11.68], [-2.53, 6.186, 11.683], [0.075, 5.187, 12.079], [-3.55, 3.162, 13.771], [3.116, 5.805, 13.762], [-4.069, 5.832, 13.776], [1.598, 1.403, 13.776], [-1.027, 2.279, 13.756], [5.7, 4.97, 13.759], [0.589, 6.74, 13.824], [1.078, 4.005, 13.83], [-1.536, 4.948, 13.831], [-4.549, 4.349, 15.86], [0.548, 2.544, 15.9], [-6.613, 2.583, 15.903], [-2.002, 3.447, 15.907], [-1.483, 0.798, 15.848], [-2.523, 6.152, 15.902], [-4.018, 1.692, 15.908], [2.638, 4.35, 15.907], [0.06, 5.245, 15.91], [3.622, 3.156, 18.038], [1.064, 4.041, 18.003], [1.581, 1.39, 18.028], [-1.497, 4.935, 18.012], [-0.994, 2.265, 18.036], [5.674, 4.937, 18.032], [-3.556, 3.164, 18.03], [3.116, 5.827, 18.039], [0.551, 6.721, 18.018], [-4.561, 4.346, 20.194], [0.559, 2.559, 20.164], [-6.614, 2.584, 20.173], [-1.996, 3.457, 20.18], [-1.482, 0.797, 20.193], [-2.514, 6.143, 20.172], [-4.024, 1.689, 20.175], [2.627, 4.348, 20.172], [0.066, 5.236, 20.159]]}}, {"contact_face": "(0001)", "contact_strains_percent": [-1.5, -1.5], "area_angstrom2": 24.6, "formula": "C24Ru31Si28", "electron_barrier_eV": 0.99, "hole_barrier_eV": 1.92, "interface_energy_J_per_m2": 1.33, "rough_electron_barrier_at_the_opposite_face_eV": 1.58, "k_mesh": [6, 6, 1], "largest_force_eV_per_angstrom": 0.191, "relaxation_settled": true, "thickest_mixed_layer_angstrom": 0.6, "contact_atoms": 31, "contact_atoms_over_3.6_angstrom_from_the_semiconductors": 20, "structure_from_the_learned_potential": {"lattice_angstrom": [[4.615, 2.664, 0.0], [-4.615, 2.664, 0.0], [0.781, 1.322, 39.251]], "species": ["Ru", "Ru", "Ru", "Ru", "Ru", "Ru", "Ru", "Ru", "Si", "Si", "Si", "C", "C", "C", "Si", "Si", "Si", "C", "C", "C", "Si", "Si", "Si", "C", "C", "C", "Si", "Si", "Si", "C", "C", "C", "Si", "Si", "Si", "C", "C", "C", "Si", "Si", "Si", "C", "C", "C", "Si", "Si", "Si", "C", "C", "C", "Si", "Si", "Si", "C", "C", "C", "Si", "Si", "Si", "Ru", "Ru", "Ru", "Si", "Ru", "Ru", "Ru", "Ru", "Ru", "Ru", "Ru", "Ru", "Ru", "Ru", "Ru", "Ru", "Ru", "Ru", "Ru", "Ru", "Ru", "Ru", "Ru", "Ru"], "cartesian_positions_angstrom": [[-1.548, 0.894, -14.807], [0.757, 4.854, -14.769], [-1.515, 3.574, -14.771], [0.731, 2.248, -14.77], [-0.031, 0.899, -12.722], [-2.307, 2.203, -12.723], [2.319, 2.244, -12.722], [-0.002, 3.555, -12.205], [3.032, 1.808, -10.412], [-0.002, 1.728, -10.41], [-3.03, 1.802, -10.41], [-0.0, 3.557, -9.832], [-3.077, 3.555, -9.725], [3.077, 3.555, -9.713], [-0.0, 3.556, -7.902], [-3.076, 3.554, -7.856], [3.077, 3.555, -7.851], [1.527, 2.671, -7.249], [0.001, 5.32, -7.248], [-1.528, 2.673, -7.248], [-1.532, 2.669, -5.352], [0.002, -0.005, -5.352], [1.535, 2.667, -5.353], [1.539, 0.888, -4.722], [-1.538, 0.889, -4.722], [0.002, 3.553, -4.713], [1.538, 0.888, -2.831], [-1.538, 0.888, -2.831], [0.0, 3.553, -2.831], [0.0, 1.776, -2.204], [1.538, 4.441, -2.204], [-1.538, 4.441, -2.204], [0.0, 1.776, -0.317], [1.538, 4.441, -0.317], [-1.538, 4.441, -0.317], [-1.538, 2.664, 0.307], [0.0, 0.0, 0.307], [1.538, 2.664, 0.307], [-1.538, 2.664, 2.2], [0.0, 0.0, 2.2], [1.538, 2.664, 2.2], [0.0, 1.776, 2.831], [1.538, 4.441, 2.831], [-1.538, 4.441, 2.831], [-0.003, 1.778, 4.715], [1.54, 4.434, 4.715], [-1.533, 4.442, 4.715], [1.54, 0.886, 5.318], [-1.537, 0.887, 5.363], [0.002, 3.552, 5.364], [1.536, 0.886, 7.18], [-0.0, 3.548, 7.26], [-1.539, 0.885, 7.262], [-4.598, 2.669, 7.858], [-1.557, 2.671, 7.858], [1.538, 2.641, 7.858], [-4.334, 2.817, 9.726], [-1.812, 2.832, 9.727], [1.528, 2.343, 9.728], [3.478, 2.039, 11.346], [1.563, 3.958, 11.347], [-0.435, 1.993, 11.35], [1.536, 0.887, 11.986], [-1.539, 0.887, 13.594], [0.786, 2.295, 13.765], [-1.483, 3.495, 13.766], [0.692, 4.861, 13.77], [-3.076, 3.55, 15.831], [-0.753, 2.184, 15.876], [-0.807, 4.886, 15.876], [1.561, 3.58, 15.878], [-3.855, 2.223, 18.012], [-1.537, 0.887, 18.033], [-1.537, 3.538, 18.016], [0.777, 2.223, 18.016], [-3.074, 3.548, 20.156], [-0.763, 2.218, 20.188], [-0.768, 4.879, 20.165], [1.536, 3.553, 20.166], [-3.845, 2.218, 22.316], [-1.547, 0.877, 22.32], [-1.54, 3.561, 22.322], [0.785, 2.212, 22.322]]}, "structure_relaxed_in_r2scan": {"lattice_angstrom": [[4.615, 2.664, 0.0], [-4.615, 2.664, 0.0], [0.763, 1.315, 39.271]], "species": ["Ru", "Ru", "Ru", "Ru", "Ru", "Ru", "Ru", "Ru", "Si", "Si", "Si", "C", "C", "C", "Si", "Si", "Si", "C", "C", "C", "Si", "Si", "Si", "C", "C", "C", "Si", "Si", "Si", "C", "C", "C", "Si", "Si", "Si", "C", "C", "C", "Si", "Si", "Si", "C", "C", "C", "Si", "Si", "Si", "C", "C", "C", "Si", "Si", "Si", "C", "C", "C", "Si", "Si", "Si", "Ru", "Ru", "Ru", "Si", "Ru", "Ru", "Ru", "Ru", "Ru", "Ru", "Ru", "Ru", "Ru", "Ru", "Ru", "Ru", "Ru", "Ru", "Ru", "Ru", "Ru", "Ru", "Ru", "Ru"], "cartesian_positions_angstrom": [[-1.527, 0.897, -14.842], [0.784, 4.889, -14.839], [-1.53, 3.57, -14.84], [0.776, 2.222, -14.839], [0.006, 0.934, -12.746], [-2.337, 2.203, -12.747], [2.351, 2.206, -12.754], [0.007, 3.558, -12.657], [3.039, 1.806, -10.424], [-0.007, 1.728, -10.422], [-3.032, 1.8, -10.423], [0.003, 3.552, -9.864], [-3.076, 3.558, -9.726], [3.073, 3.553, -9.713], [-0.0, 3.558, -7.91], [-3.073, 3.554, -7.859], [3.076, 3.553, -7.854], [1.526, 2.67, -7.244], [0.003, 5.324, -7.241], [-1.526, 2.67, -7.243], [-1.53, 2.668, -5.35], [0.003, -0.005, -5.348], [1.536, 2.666, -5.35], [1.542, 0.887, -4.72], [-1.537, 0.888, -4.721], [0.003, 3.553, -4.713], [1.538, 0.888, -2.831], [-1.538, 0.888, -2.831], [0.0, 3.553, -2.831], [0.0, 1.776, -2.204], [1.538, 4.441, -2.204], [-1.538, 4.441, -2.204], [0.0, 1.776, -0.317], [1.538, 4.441, -0.317], [-1.538, 4.441, -0.317], [-1.538, 2.664, 0.307], [0.0, 0.0, 0.307], [1.538, 2.664, 0.307], [-1.538, 2.664, 2.2], [0.0, 0.0, 2.2], [1.538, 2.664, 2.2], [0.0, 1.776, 2.831], [1.538, 4.441, 2.831], [-1.538, 4.441, 2.831], [-0.001, 1.781, 4.716], [1.545, 4.43, 4.716], [-1.526, 4.437, 4.716], [1.542, 0.885, 5.31], [-1.531, 0.882, 5.358], [0.008, 3.552, 5.372], [1.536, 0.887, 7.171], [0.003, 3.543, 7.272], [-1.532, 0.887, 7.255], [-4.597, 2.669, 7.849], [-1.562, 2.67, 7.852], [1.551, 2.641, 7.852], [-4.329, 2.856, 9.714], [-1.846, 2.817, 9.717], [1.561, 2.323, 9.718], [3.499, 2.04, 11.344], [1.554, 3.95, 11.346], [-0.44, 2.012, 11.356], [1.538, 0.891, 11.982], [-1.533, 0.873, 13.533], [0.759, 2.266, 13.786], [-1.477, 3.519, 13.767], [0.731, 4.842, 13.786], [-3.066, 3.544, 15.836], [-0.764, 2.178, 15.876], [-0.79, 4.888, 15.866], [1.578, 3.563, 15.872], [-3.85, 2.211, 18.002], [-1.533, 0.875, 17.996], [-1.54, 3.538, 17.996], [0.769, 2.212, 17.999], [-3.067, 3.542, 20.127], [-0.761, 2.214, 20.158], [-0.753, 4.878, 20.148], [1.554, 3.541, 20.142], [-3.844, 2.207, 22.315], [-1.545, 0.883, 22.295], [-1.538, 3.548, 22.307], [0.772, 2.2, 22.304]]}}], "notes_on_the_results": {"notes": ["in 1 of its 2 cells the two crystals have mixed, so the interface isn't abrupt: the barrier there is that of the mixed layer found, and not of the contact's own crystal and face, and the interface energy includes the heat of that reaction, as far as this thin cell and short search let it go", "the search could add or remove atoms at the chemical potentials given, as if from a reservoir, and the interface energy includes what that gained; had the two crystals been their only source, with pure elements left over, the same cells would give 1.73 J/m², or less if those elements reacted in turn"]}, "run_times": ["structure search with the learned potential PET-MAD, 2 runs (83 to 182 atoms): 479 to 922 s each on 16 vCPUs (AMD EPYC).", "r²SCAN relaxation in our DFT code, 2 runs (83 to 182 atoms): 162 to 257 s each on 16 vCPUs (AMD EPYC).", "r²SCAN single point in our DFT code (182 atoms): 886 s on 16 vCPUs (AMD EPYC).", "r²SCAN single point in our DFT code (83 atoms): 89 s on 16 vCPUs (AMD EPYC)."]}